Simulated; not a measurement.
{"formula": "Ag3TcBr2Cl6", "space_group": "C2/m", "property": "relaxed structure and formation energy", "method": {"name": "r²SCAN+rVV10", "program": "dft"}, "notes": ["A learned potential took the relaxation's first steps, and DFT finished it. No distortion of lower symmetry was looked for, except any that an order of spins or orbitals brings, so the crystal may be unstable against one.", "The hull is built from a list of measured and predicted phases of these elements, in the same method. Most of those were relaxed by a learned potential and then loosely by DFT, which in a few left the potential's cell as it was.", "In our tests the cohesive energies of 22 transition metals missed by 0.4 eV per atom on average, and a compound carries its elements' errors in proportion.", "The density takes Tc's mass number as 98.", "The states at the Fermi level are averaged over about 0.1 eV.", "A label such as Ag1 counts that element's sites, in the structure's order.", "The formation energy is relative to fcc Ag, hcp Tc, solid Br₂ and Cl₂ molecules.", "Our list of phases has no other structure of this formula, so none was compared.", "Technetium has no stable isotope, so this crystal is radioactive.", "Without a U, r²SCAN+rVV10 can turn an insulating oxide or halide with moments into a metal.", "r²SCAN+rVV10 can give a metal moments that are too large, or that the real one lacks, and can choose the wrong order."], "caution": "Some of these results are doubtful; see the notes after them.", "values": {"formation_energy_eV_per_atom": -0.745, "energy_above_hull_meV_per_atom": 12, "cohesive_energy_eV_per_atom": 2.99, "band_gap_eV": 0.0, "states_at_fermi_level_per_eV_per_atom": 0.39, "unenhanced_sommerfeld_coefficient_mJ_per_K2_per_mol_of_atoms": 0.93, "density_g_per_cm3": 4.59, "volume_Å3_per_atom": 23.96, "magnetic_order": "ferromagnetic", "kind_of_order_is_decided_in_this_method": false, "net_moment_μB_per_formula_unit": 2.0, "dimensions_of_bonding": 3, "is_polar": false, "nearest_neighbours_Å": {"Tc–Cl": 2.35, "Ag–Br": 2.62}, "neighbours": {"Ag1": "2 Br at 2.71 Å and 4 Cl at 2.74 Å [AgBr₂Cl₄ octahedron, angles 83 to 97°]", "Ag2": "2 Br at 2.62 Å and 4 Cl (2 at 2.77 and 2 at 2.78 Å) [AgBr₂Cl₄ octahedron, angles 73 to 107°]", "Tc": "6 Cl (2 at 2.35 and 4 at 2.36 Å) [TcCl₆ octahedron]", "Br": "3 Ag (2 at 2.62 and 1 at 2.71 Å)", "Cl1": "1 Tc at 2.35 Å and 2 Ag at 2.78 Å", "Cl2": "1 Tc at 2.36 Å and 2 Ag at 2.74 and 2.77 Å"}, "shortest_distances_of_other_pairs_Å": {"Ag–Ag": 3.63, "Ag–Tc": 3.9}, "lowest_mixture_of_other_formulas": [{"formula": "Ag2TcCl6", "space_group": "R-3", "share_of_atoms": 0.75, "formation_energy_eV_per_atom": -0.906, "structure_is_by_analogy": true}, {"formula": "Ag3Br4", "space_group": "C2/m", "share_of_atoms": 0.194, "formation_energy_eV_per_atom": -0.397, "structure_is_by_analogy": true}, {"formula": "Br2", "share_of_atoms": 0.056}], "energy_above_that_mixture_meV_per_atom": 12}, "structure": {"cell": {"a": 13.814, "b": 7.263, "c": 5.738, "beta": 92.5}, "sites": [["Ag", "2a", 0, 0, 0], ["Ag", "4f", 0.25, 0.25, 0.5], ["Tc", "2d", 0, 0.5, 0.5], ["Br", "4i", 0.1795, 0, 0.21], ["Cl", "4i", 0.3683, 0, 0.7447], ["Cl", "8j", 0.0775, 0.2682, 0.7284]], "relaxed_in": "r²SCAN+rVV10", "before_relaxation": {"source": "a calculated one from the Alexandria database", "space_group": "C2/m", "cell": {"a": 14.213, "b": 7.501, "c": 5.916, "beta": 95.64}, "sites": [["Ag", "2a", 0, 0, 0], ["Ag", "4f", 0.25, 0.25, 0.5], ["Tc", "2d", 0, 0.5, 0.5], ["Br", "4i", 0.1766, 0, 0.2251], ["Cl", "4i", 0.3717, 0, 0.7226], ["Cl", "8j", 0.077, 0.2754, 0.731]]}}, "notes_on_the_results": {"notes": ["Through its 2 Br and 4 Cl, Ag1 shares corners with 8 Ag (Ag–Br/Cl–Ag 126 to 127°) and 4 Tc. Through its 2 Br and 4 Cl, Ag2 shares edges with 2 Ag and 2 Tc, and corners with 4 Ag (Ag–Br/Cl–Ag 126 to 127°). Through its 6 Cl, Tc shares edges with 4 Ag, and corners with 4 Ag.", "The magnetic order is undecided, since the lowest states are too close to rank with confidence.", "Its Fermi level lies about 0.5 eV below a gap of about 0.4 eV, with 1 hole between them for every 12 atoms."], "on_the_method": {"known_error": "On compounds with a large volume per atom in our tests, it missed measured formation enthalpies by 0.06 eV per atom and volumes by 1.7% on average. Its competing phases and elements may have used any of our builds. Put on one zero, their energies agreed within 0.13 meV per atom in nine of ten, but about one magnetic run in fifty ended in another state."}}, "run_times": {"relaxation_and_ground_state": ["The learned potential PET-MAD, first guess at the structure, which DFT may not use (12 atoms): 16 s on 4 vCPUs (AMD EPYC).", "r²SCAN+rVV10 single point, 2 runs (12 atoms): 13 s (90 k-points, light settings) and 20 s (30 k-points, spin-polarised) on 4 vCPUs (Intel Xeon).", "r²SCAN+rVV10 single point, 22 runs (spin-polarised): from 6 s (12 atoms, 90 k-points, light settings) to 3.8 min (48 atoms, 120 k-points) on 16 vCPUs, summing to 12 min.", "r²SCAN+rVV10 relaxation (12 atoms, 144 k-points, spin-polarised, 6 steps): 17 s on 16 vCPUs (AMD EPYC).", "r²SCAN+rVV10 single point with band energies, 2 runs (12 atoms, 480 k-points, spin-polarised): 27 s (bands at 205 k-points) and 32 s (bands at 14 k-points) on 16 vCPUs.", "Together these used 3.6 vCPU-hours."]}}